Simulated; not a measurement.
{"formula": "Ba2CeTiO6", "space_group": "C2/m", "property": "orbital make-up of the electronic states", "method": {"name": "r²SCAN, with Löwdin's projections of the states", "program": "our DFT code", "known_error": "In our tests on 61 crystals, our DFT code and VASP agreed within 0.05 eV on a centre and 1 point on a share nine times in ten, but another choice of orbitals often changes a share by 10 to 60% of itself, and typically moves a centre by 0.1 eV, or by 0.3 for an early metal's d and 0.7 for a metal's p."}, "notes": ["Our DFT code projects the states on free atoms' orbitals, made orthogonal by Löwdin's method, and our own script averages over energy, so counts and shares are approximate.", "A shell's centre is the mean energy of the middle 80% of its filled states, over all its element's atoms, and its marks are the means around their 10% and 90% points. Its count includes its share of the bonds, so a formally empty shell has one too.", "What a shell has below the lowest energy that is counted, as in the 2s bands of N, O and F, is left out, so its count can be short.", "Energies are from the valence-band top, and states are counted down to −12 eV, or −17 for Ba 5p. A shell may have gaps between its marks, so its centre is a mean and needn't be a level. Weight in a distant band can pull a mark far out, and the centre too.", "The shares of the highest filled and the lowest empty state are means over any states that are degenerate with them. Those within 0.3 eV can differ, since a flatter band nearby can outweigh that state.", "The rest of the states lies in shells that aren't named, such as most elements' outer s, or in no orbital, as between the atoms. Most metals' empty p shells aren't projected on, so their neighbours' counts and shares take in part of that weight.", "The empty d shell of Ba is projected on for the shares, and not for the counts.", "The d shells of Ba and Ce are wide enough to take in part of the neighbours' states, so their weight in the filled states can be too high.", "These states are calculated without spin–orbit coupling, which would split Ba 5p and Ce 4f.", "The remaining notes are on the crystal's structure and ground state.", "The gap in r²SCAN is typically 20 to 30% too narrow, by our tests."], "structure": {"cell": {"a": 10.303, "b": 5.947, "c": 5.957, "beta": 125.3}, "sites": [["Ba", "4i", 0.2498, 0, 0.7496], ["Ce", "2a", 0, 0, 0], ["Ti", "2d", 0, 0.5, 0.5], ["O", "4i", 0.2652, 0, 0.2438], ["O", "8j", 0.0108, 0.2649, 0.2762]], "relaxed_in": "r²SCAN", "starting_structure": "a calculated one, made by putting other elements into a structure from the Materials Project or the Crystallography Open Database and relaxing it with the learned potential PET-OMat"}, "values": {"filled_shells": {"Ba 5p": {"electrons_per_atom": 5.9, "centre_eV": -10.72, "lower_mark_eV": -10.9, "upper_mark_eV": -10.0}, "Ce 5d": {"electrons_per_atom": 1.6, "centre_eV": -2.49, "lower_mark_eV": -5.7, "upper_mark_eV": -1.2}, "Ce 4f": {"electrons_per_atom": 0.9, "centre_eV": -1.19, "lower_mark_eV": -2.3, "upper_mark_eV": -0.4}, "Ti 3d": {"electrons_per_atom": 1.9, "centre_eV": -2.63, "lower_mark_eV": -3.4, "upper_mark_eV": -1.8}, "O 2p": {"electrons_per_atom": 5.0, "centre_eV": -1.62, "lower_mark_eV": -3.1, "upper_mark_eV": -0.3}}, "shares_within_0.3_eV_of_the_valence_band_top_percent": {"O 2p": 92, "Ce 4f": 2, "Ba 5d": 1, "the rest": 4}, "shares_within_0.3_eV_of_the_conduction_band_bottom_percent": {"Ce 4f": 94, "Ti 3d": 4, "O 2p": 1, "Ba 5d": 1}, "shares_of_the_highest_filled_state_percent": {"O 2p": 94, "Ce 4f": 1, "Ba 5d": 1, "the rest": 4}, "shares_of_the_lowest_empty_state_percent": {"Ce 4f": 99, "Ba 5d": 1}}, "ground_state": {"method": "r²SCAN", "program": "our DFT code", "energy_above_hull_meV_per_atom": 12, "magnetic_order": "none"}, "notes_on_the_results": {"notes": ["The highest energy at which Ba 5p holds most of the states is −10.50 eV, and the next band begins 6.75 eV above that."]}, "run_times": {"this_property": ["Our DFT code, r²SCAN single point with density of states, 2 runs (10 atoms, 5×5×5 k-mesh, 12×12×12 k-mesh for the density of states): 37 to 40 s each on 16 vCPUs (Intel Xeon).", "Of these, the runs added for the analysis of the shells (methods run: r²SCAN) used 11 vCPU-minutes.", "Of these, the runs added for the analysis of the band edges (methods run: r²SCAN) used 9.9 vCPU-minutes.", "A calculation may also rest on runs that weren't added for it."]}}